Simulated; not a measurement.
{"formula": "CaZn(AsO4)F", "space_group": "C2/c", "property": "elastic stiffness", "method": {"name": "r²SCAN, from the stresses under small strains with the atoms relaxed, at 0 K", "program": "dft", "known_error": "In our tests of r²SCAN on semiconductors and insulators without moments, the bulk modulus was typically 6% from the measured one (167 crystals), and the shear modulus 4%, mostly too high (57)."}, "notes": ["The remaining notes are on the crystal's structure and ground state.", "The gap in r²SCAN is typically 20 to 30% too narrow, by our tests."], "caution": "Some of these results are doubtful; see the notes after them.", "values": {"bulk_modulus_GPa": null, "shear_modulus_GPa": null, "young_modulus_GPa": null, "poisson_ratio": null, "elastically_stable": null, "elastic_constants_GPa": null, "density_g_per_cm3": 4.44}, "structure": {"cell": {"a": 6.704, "b": 9.008, "c": 7.139, "beta": 113.96}, "sites": [["Ca", "4e", 0, 0.3359, 0.25], ["Zn", "4a", 0, 0, 0], ["As", "4e", 0, 0.6801, 0.25], ["O", "8f", 0.1165, 0.2155, 0.6241], ["O", "8f", 0.1771, 0.4369, 0.9255], ["F", "4e", 0, 0.0888, 0.25]], "relaxed_in": "r²SCAN", "starting_structure": "a calculated one from the Open Quantum Materials Database"}, "ground_state": {"method": "r²SCAN", "program": "dft", "energy_above_hull_meV_per_atom": 11, "magnetic_order": "none"}, "notes_on_the_results": {"notes": ["A strain of about 1% moves atoms by up to 0.16 Å, too far for the stresses to be taken as linear in it, so there are no reliable elastic constants. The crystal is very soft along that motion, or unstable. Atoms of the site Ca move furthest, one of them roughly along c, under the strain ε₅ = −1.5%, ε₆ = +1.5% (x along a and y in the plane of a and b).", "A linear fit to the stresses all the same gives, in GPa, C₁₁ = 171, C₁₂ = 72.7, C₁₃ = 49.2, C₂₂ = 206, C₂₃ = 72.2, C₃₃ = 126, C₄₄ = −3.3, C₅₅ = 47.2, C₆₆ = 5.6, C₁₅ = 21.0, C₂₅ = 4.7, C₃₅ = −3.9, C₄₆ = 44.0 (atoms relaxed under strains of about 1%, x along a and y in the plane of a and b). By those the crystal would be mechanically unstable, but such a fit can't show that it is. These numbers may be far off, and don't count as results."]}, "run_times": {"this_property": ["r²SCAN relaxation in a fixed cell for the elastic constants, 8 runs (16 atoms, 100 k-points): from 10 s (4 steps) to 33 s (7 steps) on 16 vCPUs, summing to 2.6 min."]}}